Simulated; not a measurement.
{"step": "Al(N(CH3)2)(Cp)* → Al(N(CH3)2)* + (Cp)*", "abbreviations": {"Cp": "cyclopentadienyl, C5H5"}, "face": "γ-TiAl(110)", "about": "Part of a network of reactions for the thermal atomic layer deposition of TiAl on itself. The slab was cut from the crystal at rev-vdW-DF2's lattice (a = 2.808, c = 4.064 Å), and is 8.4 Å thick, with its lowest 57% of atoms held and Al outermost. Its indices are those of the usual four-atom cell, whose a is √2 times that one. In rev-vdW-DF2 it had the lowest surface energy, by only 1 to 3%, of 8 endings of 5 low-index faces that aren't polar, each in its smallest cell, at chemical potentials midway between those of the film's equilibria with its two neighbouring solids. In rev-vdW-DF2's tests of this slab with Cl, CO and an adatom, a finer k-mesh than the energies' moved an energy of adsorption by up to 0.02 eV (1.3%), a wider cell (where the site was the same) by 0.02 eV (1.4%), and more held layers by 0.09 eV (6.0%), where the percentages are of those energies' mean size. The film is taken to be this form of the crystal, though it may grow in another, or be amorphous. The clean slab has no moment in rev-vdW-DF2, but r²SCAN+rVV10 has a magnetic state that is 5 meV an atom lower, which isn't used.", "method": "Plane-wave PAW DFT in our DFT code. rev-vdW-DF2 made the structures and vibrations, from starts that learned potentials proposed, and r²SCAN+rVV10, optB88-vdW and RPBE are single points on those structures. optB88-vdW is close kin to rev-vdW-DF2, so their agreement shows little, and RPBE has no dispersion, so it binds large fragments too weakly. A star marks what is adsorbed. Each fragment is alone in its cell on a clean face, where a film that grows is crowded and rough. Energies are electronic, with no zero-point energy unless they say so. The slab is Al48Ti36, with its lowest 48 atoms held, in a cell of 1.37 nm² by 27.5 Å, with a dipole correction. Its k-mesh is 2×2 shifted for structures and 3×3 for energies, which are extrapolated from a Gaussian smearing of 0.2 eV. Each energy had a search for lower electronic states. rev-vdW-DF2's also tested for a magnet, and the other methods have spin only where it found one. Wavenumbers are with the slab held still, so by the reduced mass the stretch of a bond to one of its atoms is too low, by up to about half where that atom is much the lighter. Reactants and products are each at their lowest found, and apart, from runs that aren't among those timed here. Atoms count as bonded within 1.22 times the sum of their covalent radii plus 0.1 Å, and hollows of different stacking aren't told apart.", "search": "The learned potential PET-MAD began 32 scans, and refined the lowest, which it also tried at 24 other places. Another learned potential climbed from 32 copies of the lowest tops. DFT tried 2 of the lowest paths, and a lower one may exist. Moves between sites and conformers are taken to be faster than the step. One calculator jumped between all these structures, which is the likely cause of any warning on its trajectory's energy.", "known_errors": ["Against 15 barriers of small molecules on Ru, Rh, Ir and NiAl, derived from measurements (three are those of functionals that match molecular beams, one of them RPBE), the mean absolute error was 0.41 eV (46% of the mean size) in rev-vdW-DF2, 0.50 (55%) in r²SCAN+rVV10, 0.35 (39%) in optB88-vdW and 0.16 (18%) in RPBE. On average rev-vdW-DF2 put the 7 from the gas 0.56 eV (77%) too low, the 5 splittings on the surface 0.29 eV (31%) too low and the 3 recombinations 0.28 eV (22%) too high. In rev-vdW-DF2, 29 differences between them of over 0.2 eV (0.87 on average) were 58% off, and 86% had the right sign. So rev-vdW-DF2 missed our pass mark (0.2 eV and 25%, with differences under 50% off and 85% right in sign). RPBE met it. Trends between faces are barely tested. No measured case had a halogen, a precursor or a large ligand, or was on Mo or a silicide.", "In all 26 whole reactions that were checked against tabulated enthalpies (of metal halides, carbonyls and RuO₄), all four methods put the way from the gaseous precursor to the film too far uphill, by a mean 1.6 to 1.9 eV a molecule (47% to 57% of the mean size). Their spread doesn't show this error, and how it's shared among the steps is unknown.", "A random 162 steps were searched again on PET-MAD alone, about three times as hard and from another seed. In rev-vdW-DF2 its top was over 0.1 eV lower (about 14% of a typical barrier) in 24, and that much higher in 11. Only 10 of the lower ones were converged saddles that lead to the products, and those were at most 0.5 eV lower.", "As a test of the program alone, VASP made r²SCAN+rVV10 single points on the same structures for 1099 steps of smaller fragments without spin. Its barriers differed from our DFT code's by a mean 0.004 eV (0.6% of their mean size), and by at most 0.03."], "outcome": "The top is a saddle that was converged on DFT's forces, with a negative curvature along its mode. DFT relaxations from its two sides gave the structures before and after it. Those could stop at 0.05 eV/Å, so either may be a shelf and no true minimum.", "top_above_the_reactants_eV": {"rev-vdW-DF2": 0.84, "r²SCAN+rVV10": 0.93, "optB88-vdW": 0.82, "RPBE": 0.68, "range": "0.25 eV, 31% of their mean size (0.11 eV without RPBE)"}, "reaction_energy_eV": {"rev-vdW-DF2": 0.69, "r²SCAN+rVV10": 0.79, "optB88-vdW": 0.7, "RPBE": 0.57, "range": "0.22 eV, 32% of their mean size (0.10 eV without RPBE)", "signs": "agree"}, "rates": {"about": "By transition-state theory, at kT/h over the highest in free energy of the top and the two sides, with no tunnelling, diffusion or count of equivalent paths. Where two fragments meet, a constant is per site, and is to be multiplied by both coverages. The adsorbate's atoms vibrate harmonically on a rigid slab, with imaginary modes and those under 50 cm⁻¹ raised to that, which understates the entropy of what is loosely bound.", "°C": [200, 300, 400], "forward": {"rev-vdW-DF2_zero_point_change_to_the_top_eV": -0.04, "rev-vdW-DF2_prefactor_over_the_top_at_300_°C_per_s": "3.0e+13", "log10_rate_constant_per_s": {"rev-vdW-DF2": [5.0, 6.5, 7.6], "r²SCAN+rVV10": [4.0, 5.7, 6.9], "optB88-vdW": [5.1, 6.6, 7.7], "RPBE": [6.6, 7.9, 8.7], "range": [2.6, 2.2, 1.8], "range_without_RPBE": [1.1, 0.9, 0.8]}}, "backward": {"rev-vdW-DF2_zero_point_change_to_the_top_eV": -0.02, "rev-vdW-DF2_prefactor_over_the_top_at_300_°C_per_s": "1.1e+13", "log10_rate_constant_per_s": {"rev-vdW-DF2": [11.7, 12.0, 12.2], "r²SCAN+rVV10": [11.7, 12.0, 12.2], "optB88-vdW": [12.0, 12.2, 12.3], "RPBE": [12.1, 12.3, 12.4], "range": [0.4, 0.3, 0.2], "range_without_RPBE": [0.3, 0.2, 0.1]}}}, "in_rev-vdW-DF2": {"apart": {"Al(N(CH3)2)(Cp)*": "Al to 4 Al and 1 Ti; N to 1 Al", "Al(N(CH3)2)*": "Al to 4 Al and 1 Ti; N to 1 Al", "(Cp)*": "C to 1 Al (×2)"}, "along_the_path": {"before": {"eV_against_the_top_on_the_structures_mesh": -0.84, "parting_Al1–C11_Å": 2.14, "bonded": "Al to 4 Al and 1 Ti; N to 1 Al"}, "top": {"eV_against_the_top_on_the_structures_mesh": 0.0, "parting_Al1–C11_Å": 3.32, "bonded": "Al to 4 Al and 1 Ti; C to 1 Al"}, "after": {"eV_against_the_top_on_the_structures_mesh": -0.1, "parting_Al1–C11_Å": 3.7, "bonded": "Al to 3 Al and 2 Ti; C to 1 Al (×3)"}}, "at_the_top": {"bonds_to_the_slab_Å": {"Al1–Ti(s)": [2.52], "Al1–Al(s)": [2.67, 2.77, 2.86, 2.9], "C17–Al(s)": [2.24]}, "own_bonds_Å": {"Al1–N6": 1.83, "C2–N6": 1.46, "N6–C7": 1.46, "C11–C13": 1.43, "C13–C15": 1.41, "C15–C17": 1.44, "C11–C19": 1.39, "C17–C19": 1.44}, "bader_charge_e": -0.95, "bader_charges_e": {"Al1": 0.56, "C2": 0.34, "N6": -1.41, "C7": 0.33, "C11": -0.07, "C13": -0.22, "C15": -0.13, "C17": -0.4, "C19": -0.08}, "work_function_eV": {"clean": 4.29, "with_it": 3.96}, "d_band_centre_of_the_bonded_atoms_when_clean_eV": 1.13, "largest_move_of_a_slab_atom_Å": 0.2, "wavenumbers_cm-1": "26i 33 61 64 70 95 102 113 156 172 177 216 234 244 260 285 379 574 580 601 705 723 745 810 819 837 857 948 982 995 1038 1044 1052 1071 1106 1118 1141 1237 1238 1326 1349 1390 1399 1413 1414 1425 1435 1442 1460 2865 2869 2905 2915 2956 2978 3082 3086 3118 3135 3140", "structure_Å": "Al1 0.00 0.00 1.13; C2 -1.86 -0.05 3.38; H3 -2.71 0.60 3.65; H4 -1.41 -0.42 4.32; H5 -2.26 -0.91 2.82; N6 -0.89 0.69 2.57; C7 -0.44 1.91 3.24; H8 0.08 1.69 4.19; H9 0.25 2.47 2.59; H10 -1.30 2.56 3.47; C11 0.77 -2.67 2.93; H12 -0.21 -2.28 3.19; C13 1.96 -1.90 2.74; H14 2.09 -0.84 2.98; C15 3.01 -2.78 2.43; H16 4.06 -2.52 2.32; C17 2.48 -4.11 2.40; H18 3.09 -5.01 2.49; C19 1.08 -4.01 2.74; H20 0.39 -4.85 2.81; Ti(s) 0.06 -0.22 -1.38; Al(s) 2.22 1.21 -0.01; Al(s) -2.12 1.19 0.02; Al(s) -2.04 -1.62 -0.05; Al(s) 2.21 -1.59 0.12; Al(s) 2.10 -4.42 0.20"}}, "run_times": ["a search for a fragment's poses with the learned potential PET-MAD (104 atoms): 485 s on 16 vCPUs (AMD EPYC).", "a search for a step's saddles with the learned potential PET-MAD (104 atoms): 2,263 s on 16 vCPUs (Intel Xeon).", "rev-vdW-DF2 search for a saddle and its ends in our DFT code, with the learned potential PET-MAD choosing the steps, 2 runs (104 atoms): 394 to 1,812 s each on 16 vCPUs (AMD EPYC, Intel Xeon).", "rev-vdW-DF2 relaxation of a slab in our DFT code (84 atoms): 24 s on 16 vCPUs (AMD EPYC).", "rev-vdW-DF2 single point on a slab in our DFT code, with a search for lower electronic states, 3 runs (84 to 104 atoms): 22 to 503 s each on 16 vCPUs (AMD EPYC, Intel Xeon).", "r²SCAN+rVV10 single point on a slab in our DFT code, with a search for lower electronic states, 2 runs (84 to 104 atoms): 122 to 780 s each on 16 vCPUs (AMD EPYC, Intel Xeon).", "optB88-vdW single point on a slab in our DFT code, with a search for lower electronic states, 2 runs (84 to 104 atoms): 37 to 81 s each on 16 vCPUs (AMD EPYC, Intel Xeon).", "RPBE single point on a slab in our DFT code, with a search for lower electronic states, 2 runs (84 to 104 atoms): 27 to 99 s each on 16 vCPUs (AMD EPYC, Intel Xeon).", "searches for saddles and their ends with a learned potential, and not DFT (104 atoms): 43 s on one shared H100.", "rev-vdW-DF2 force constants of an adsorbate by finite differences in our DFT code, 4 runs (104 atoms): 592 to 795 s each on 16 vCPUs (AMD EPYC, Intel Xeon)."]}